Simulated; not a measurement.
{"formula": "Lu2NiMnO6", "space_group": "P2_1/c", "property": "lattice thermal conductivity", "of": {"temperature_K": 300}, "method": {"name": "the phonons' Boltzmann equation with three-phonon, four-phonon and isotope scattering but none by spins, and wave-like tunnelling between branches, on forces from r²SCAN+U", "program": "The DFT code, phono3py 4.13 and FourPhonon 1.3, with our own scripts for the force constants", "known_error": "In our test of r²SCAN near 300 K on 44 crystals that are bonded in three dimensions, it lay typically 13% above single crystals' measured values and 50% above polycrystals', and one in ten was off by a factor of 2. None of those was a metal or a magnet, or held hydrogen."}, "notes": ["The crystal is taken as perfectly ordered, and any mixing of its elements on one kind of site, as in a solid solution, would usually lower the conductivity, and greatly if their masses differ widely.", "The conductivity is a mean over directions, for the perfect lattice as it is at 0 K, whether or not that survives to this temperature.", "The force constants were fitted to the forces in 70 randomly displaced supercells, with Born charges found by perturbation theory with PBEsol+U, on the crystal as relaxed in that, with a U of 3.9 eV on Mn and 6.2 eV on Ni.", "The forces are those of the ferromagnetic state that was calculated, at 0 K. Heat that the spins carry is left out, and so is their scattering of phonons. That scattering would lower the lattice's part, above all where the spins are disordered. In our test at 300 K, MnF₂, MnO and MnTe, and NiO and Fe₂O₃ with a U, came out at 0.7 to 1.4 times their measured conductivities, but Cr₂O₃ at 3.4 times.", "The strongest bonds set the cubic forces' share, which says little of a loosely held atom.", "The carriers' medians are weighted by the heat that each mode carries, and that of the free path needn't be the product of the other two. These medians follow whichever modes still carry the heat, so more scattering can raise them.", "Branches are counted from the lowest at each wavevector.", "The phonons' mesh has 315 wavevectors, and a listed mode's share of the heat is that of all its equivalent wavevectors together. The modes nearest Γ also stand for the longer waves that the mesh misses, so their shares, and those of the lowest frequencies, depend on the mesh.", "Tunnelling between branches is in the conductivity, and is left out of the shares of the heat and of the medians.", "The heat capacity and the diffusivity too are the vibrations' alone.", "Wavevectors q are in the reciprocal axes of the conventional cell.", "The remaining notes are on the crystal's structure and ground state.", "In our tests on oxides, the gap in r²SCAN with a U missed measured ones by 0.5 eV on average, and was about as often too wide as too narrow.", "r²SCAN+U can choose the wrong magnetic order, or give one to a crystal that really has none."], "structure": {"cell": {"a": 5.146, "b": 5.508, "c": 8.991, "beta": 124.28}, "sites": [["Lu", "4e", 0.2266, 0.075, 0.7485], ["Ni", "2a", 0, 0, 0], ["Mn", "2d", 0.5, 0, 0.5], ["O", "4e", 0.1429, 0.1843, 0.4443], ["O", "4e", 0.26, 0.7053, 0.4381], ["O", "4e", 0.3763, 0.0422, 0.2585]], "relaxed_in": "r²SCAN+U (U = 2.4 eV on Ni and 1.7 eV on Mn)", "starting_structure": "a calculated one from the Open Quantum Materials Database"}, "values": {"conductivity_W_per_m_K": 6.5, "conductivity_by_axis_W_per_m_K": {"a": 6.5, "b": 6.8, "c": 6.0}, "isotopically_pure_conductivity_W_per_m_K": 6.5, "conductivity_in_100_nm_grains_W_per_m_K": 3.9, "conductivity_by_axis_within_one_100_nm_grain_W_per_m_K": {"a": 4.0, "b": 4.0, "c": 3.7}, "frequency_below_which_heat_is_carried_in_100_nm_grains_cm-1": {"50%": 73, "90%": 262}, "percent_of_heat_by_the_lowest_three_branches_in_100_nm_grains": 62, "lattice_thermal_diffusivity_mm2_per_s": 2.1, "isochoric_heat_capacity_MJ_per_m3_K": 3.03, "heat_carriers": {"median_free_path_nm": 66, "median_speed_km_per_s": 2.9, "median_lifetime_ps": 19, "percent_of_heat_capacity_that_carries_half_the_heat": 0.44}, "frequency_below_which_heat_is_carried_cm-1": {"50%": 56, "90%": 207}, "percent_of_heat_by_frequency_cm-1": {"0 to 50": 31, "50 to 100": 49, "100 to 150": 6, "150 to 200": 2, "200 to 250": 4, "250 to 300": 3, "over 300": 4}, "percent_of_heat_by_branch": {"1": 25, "2": 23, "3": 28, "4": 3, "5": 1, "6": 1, "7 to 60": 18}, "modes_that_carry_the_most_heat": [{"branch": 3, "at": "q = (0, 1/7, 0)", "equivalent_wavevectors": 2, "frequency_cm-1": 53, "speed_km_per_s": 5.8, "lifetime_ps": 40, "percent_of_heat": 5.5}, {"branch": 3, "at": "q = (1/9, 0, 0)", "equivalent_wavevectors": 2, "frequency_cm-1": 50, "speed_km_per_s": 5.4, "lifetime_ps": 46, "percent_of_heat": 5.0}, {"branch": 3, "at": "q = (1/9, 0, −1/5)", "equivalent_wavevectors": 2, "frequency_cm-1": 47, "speed_km_per_s": 5.5, "lifetime_ps": 47, "percent_of_heat": 4.9}, {"branch": 3, "at": "q = (0, 1/7, 1/5)", "equivalent_wavevectors": 4, "frequency_cm-1": 75, "speed_km_per_s": 5.0, "lifetime_ps": 19, "percent_of_heat": 3.0}, {"branch": 1, "at": "q = (1/9, 1/7, 0)", "equivalent_wavevectors": 4, "frequency_cm-1": 38, "speed_km_per_s": 2.9, "lifetime_ps": 48, "percent_of_heat": 2.6}, {"branch": 3, "at": "q = (1/9, 1/7, 0)", "equivalent_wavevectors": 4, "frequency_cm-1": 73, "speed_km_per_s": 5.0, "lifetime_ps": 15, "percent_of_heat": 2.5}, {"branch": 3, "at": "q = (1/9, 1/7, −1/5)", "equivalent_wavevectors": 4, "frequency_cm-1": 72, "speed_km_per_s": 5.4, "lifetime_ps": 13, "percent_of_heat": 2.4}, {"branch": 1, "at": "q = (1/9, 1/7, −1/5)", "equivalent_wavevectors": 4, "frequency_cm-1": 35, "speed_km_per_s": 2.8, "lifetime_ps": 47, "percent_of_heat": 2.3}], "heat_capacity_weighted_anharmonic_linewidth_percent_of_frequency": 1.8, "cubic_forces_at_classical_thermal_displacements_percent_of_harmonic": 14, "four_phonon_percent_of_heat_carrying_phonons_scattering": 9, "tunnelling_percent_of_conductivity": 6}, "ground_state": {"method": "r²SCAN+U", "program": "dft", "energy_above_hull_meV_per_atom": 0, "magnetic_order": "ferromagnetic"}, "notes_on_the_results": {"notes": ["The conductivity would be 10% higher without four-phonon scattering, and unchanged in the relaxation-time approximation.", "Our own correction for the longest sound waves, which phono3py's mesh samples poorly, gives 19% of the conductivity.", "The grains' walls are taken to scatter every phonon. The conductivity in grains includes 0.38 W/(m K) of tunnelling, which was calculated again with the walls' scattering added to the modes' widths. The values by axis within one grain include tunnelling.", "Tunnelling isn't calculated again for the mean values without four-phonon scattering and with one isotope of each element, but is held at 0.37 W/(m K).", "By the fitted force constants, the lowest optical mode at Γ is 78 cm⁻¹, with 83% of its kinetic energy on Lu and 10% on O; and the lowest mode of the waves that double the cell, at q = (0, 0, 1/2), is 62 cm⁻¹, moving the atoms mostly along a, with 71% of its kinetic energy on Lu and 14% on O. A mode can be low because its atoms are heavy, so these shares needn't show which atom is held most loosely.", "A separate calculation of its harmonic spectrum, by frozen waves, found no imaginary mode at its own wavevectors."]}, "run_times": {"this_property": ["Drawing of randomly displaced supercells: 2 s on 4 vCPUs (AMD EPYC).", "r²SCAN+U single point, 31 runs (spin-polarised): from 47 s (60 atoms, 2×2×2 k-mesh) to 11 min (100 atoms, 4 k-points) on 4 vCPUs, summing to 78 min.", "r²SCAN+U single point, 39 runs (spin-polarised): from 27 s (60 atoms, 6 k-points) to 2.1 min (100 atoms, 6 k-points) on 16 vCPUs, summing to 35 min.", "r²SCAN+U single point, 4 runs (spin-polarised): from 4 s (80 atoms, 2×2×2 k-mesh) to 5 s (100 atoms, 6 k-points) on one H100 GPU, summing to 18 s.", "PBEsol+U single point, 2 runs (20 atoms, spin-polarised): 21 s (54 k-points) and 60 s (200 k-points) on 4 vCPUs (Intel Xeon).", "PBEsol+U relaxation (20 atoms, 54 k-points, spin-polarised, 5 steps): 36 s on 4 vCPUs (Intel Xeon 6975P-C).", "PBEsol+U single point with band energies, 2 runs (20 atoms, 200 k-points, spin-polarised): 29 s (bands at 47 k-points) and 34 s (bands at 105 k-points) on 16 vCPUs (AMD EPYC).", "PBEsol+U single point with band energies (20 atoms, 200 k-points, bands at 30 k-points, spin-polarised): 54 s on 4 vCPUs (Intel Xeon 6975P-C).", "PBEsol+U DFPT permittivity and Born charges with their ground state (20 atoms, 72 k-points, 384-point k-mesh for the field's response in a reduced basis, spin-polarised): 7.5 min on 16 vCPUs (AMD EPYC).", "phono3py and FourPhonon, phonon Boltzmann transport with three-phonon scattering and randomly sampled four-phonon processes, after a fit of force constants to given forces (20 atoms, 315 three-phonon q-points): 5.2 min on 16 vCPUs (AMD EPYC).", "Together these used 18 vCPU-hours and 18 s of an H100."]}}